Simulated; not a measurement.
{"material": "amorphous SiO₂/largely crystalline HfO₂ with an oxide layer of 50% Be and 50% Ga", "family": "dipole layers between amorphous silica and largely crystalline hafnia", "design": {"dopant": "Be", "codopant": "Ga", "share": 50}, "added_cations_1e14_per_cm2": {"Be": 3.63, "Ga": 3.63}, "method": "Learned potentials made this structure. NEP89 quenched the two films, and PET-MAD relaxed them, and then, with every mass set to 25 u, melted the middle of the stack at 5000 K, held it at 3200 K for 4.5 ps, cooled it to 1400 K in 9 ps and then to 100 K, and relaxed it. r²SCAN at 500 eV (PAW, Γ point, dipole correction) then relaxed it for up to 12 steps, towards 0.12 eV/Å. Atoms tagged 0 stayed where the potentials put them, and those tagged 2 moved as one body. The undoped stacks' and crystalline oxides' values were calculated beforehand in the DFT code, with the same PAW files. A threshold shift is the vacuum step of a blank, which is the same stack with a layer of HfO₂, less this stack's.", "check_against_measurements": "This method missed its check: for six elements, differences between mean shifts were 0.32 V off, where 0.25 was allowed and predicting no change gives 0.44. That supports a large change's direction, and not its size. The other quantities are unchecked. No measured shift was compared for Be. No measured shift was compared for Ga.", "limits": "There is no silicon channel, gate metal or fixed charge, and the layer was put at the interface by hand. The potentials have no explicit long-range electrostatics. PET-MAD's energies favour large dipoles more than r²SCAN's do, so it probably exaggerates differences between layers. The slab's free faces can set its gap. The melt's height is fixed by an assumed volume for each oxide, which the added thickness mostly repeats.", "note": "This is one small glass. Its step scatters from glass to glass by 0.6 to 1.2 V, depending on the layer, so only the mean of many is a prediction. A state's shares are as the DFT code divides it among the atoms, and another division would give other shares.", "zero_of_the_shifts": "The blank only adds HfO₂ to HfO₂, which should shift nothing, yet its vacuum step lies 0.26 ± 0.05 V from that of the stack with no layer, for an unknown cause. So the zero of these shifts is unsure by about that much, and those from the blank were mostly more negative than the measured ones.", "threshold_shift_of_all_cells_V": {"mean": 0.03, "standard_error": 0.076, "cells": 126, "mean_from_the_stack_with_no_layer": 0.293}, "r2SCAN": {"vacuum_step_hafnia_less_silica_eV": -2.74, "slab_gap_eV": 3.428, "highest_filled_state_shares": {"O": 0.95, "Si": 0.03, "Hf": 0.0, "Ga": 0.0, "Be": 0.01}, "lowest_empty_state_shares": {"O": 0.4, "Si": 0.0, "Hf": 0.59, "Ga": 0.01, "Be": 0.0}, "threshold_shift_V": 1.824, "largest_force_left_eV_per_angstrom": 0.108, "dopants": {"Be": {"effective_coordination_number": 3.27, "oxygen_bond_angstrom": 1.577, "share_of_its_oxygens_on_Si": 0.5, "share_of_its_oxygens_on_Hf": 0.64}, "Ga": {"effective_coordination_number": 4.06, "oxygen_bond_angstrom": 1.868, "share_of_its_oxygens_on_Si": 0.56, "share_of_its_oxygens_on_Hf": 0.44}}, "Si_O_Si_bridges": 38, "oxygens_on_one_Si": 20, "O_O_bonds": 0}, "structure_from_the_learned_potentials": {"cell_angstrom": [10.5, 10.5, 28.0], "elements": "O O O O O O O O O O Si O O Si O Si O Si Si Si O O Si O Si Si O O O O O O O O O Si Si Si Si O O O O Si Si Si Si O O O O O O Si O Si Si Si O Si Si O O O Si O O O O O O O O O Hf O O Hf O O O O Hf Hf O Hf Hf O O O O O O O Hf Hf Hf O O O Hf O O O O Hf O O O O O Hf Hf O O O O Hf O O O Hf Hf O O Hf Hf O O O Hf O Hf O O Hf Hf O Hf O Hf O O O O O O Ga O O O Be O Be Ga Be O Ga O O Ga Be", "tags": "111111010110011001101100110001111110100000001100101011010100010101000000212212122222111121121111122112211112221212222211212122112222211111212211111111111111111111", "positions_angstrom": [[3.229, 9.496, 12.38], [2.876, 0.72, 15.322], [8.327, 9.557, 10.007], [0.126, 10.446, 10.94], [10.102, 5.085, 10.97], [7.837, 5.322, 17.123], [4.453, 9.65, 6.834], [6.927, 7.187, 15.726], [8.537, 1.467, 6.386], [8.439, 7.043, 10.68], [2.643, 8.525, 13.479], [7.376, 3.233, 5.073], [0.946, 4.693, 7.075], [4.233, 3.044, 13.713], [5.574, 0.236, 10.687], [6.876, 3.673, 8.996], [5.668, 2.308, 6.598], [7.915, 10.084, 13.449], [2.017, 2.749, 10.501], [7.638, 4.477, 6.114], [7.601, 4.628, 10.078], [6.989, 2.115, 9.458], [7.037, 1.801, 5.858], [3.736, 7.984, 8.893], [0.285, 10.004, 14.936], [9.821, 10.076, 9.601], [4.227, 7.091, 6.487], [0.634, 2.072, 6.666], [2.06, 8.692, 6.968], [7.74, 8.815, 12.46], [9.075, 9.678, 14.734], [4.404, 6.122, 10.749], [0.671, 4.696, 13.515], [0.599, 2.678, 11.545], [8.468, 9.83, 17.579], [10.15, 5.696, 7.098], [7.584, 8.407, 10.882], [1.544, 3.213, 7.404], [5.978, 0.838, 9.245], [6.539, 0.26, 5.481], [0.088, 8.867, 8.8], [5.784, 6.479, 8.463], [7.687, 3.846, 7.612], [4.573, 2.698, 7.724], [5.874, 2.666, 16.215], [4.949, 7.162, 9.702], [0.469, 8.68, 7.218], [9.09, 5.178, 5.973], [6.063, 8.127, 10.428], [5.279, 3.87, 8.638], [6.51, 10.291, 14.219], [10.352, 9.984, 6.442], [2.676, 1.346, 10.749], [10.446, 4.082, 12.139], [9.738, 0.863, 8.573], [9.673, 4.175, 14.413], [5.798, 6.813, 6.856], [8.873, 5.649, 10.053], [4.536, 1.378, 8.68], [9.944, 0.983, 6.972], [3.575, 8.362, 7.304], [4.806, 1.514, 16.709], [6.461, 5.6, 6.027], [4.274, 1.59, 13.046], [6.073, 9.755, 6.697], [5.549, 3.036, 14.689], [9.519, 5.755, 8.592], [6.605, 8.215, 6.546], [3.15, 3.108, 7.063], [6.627, 10.364, 8.113], [1.504, 2.949, 8.992], [10.481, 7.232, 6.701], [4.623, 1.445, 21.11], [3.714, 9.629, 17.153], [1.121, 8.166, 22.5], [1.118, 9.42, 20.916], [9.29, 2.834, 18.187], [6.37, 5.582, 21.399], [3.321, 2.524, 18.735], [1.123, 6.695, 21.112], [6.369, 4.207, 22.869], [8.117, 9.422, 20.917], [9.87, 5.584, 21.399], [4.622, 2.915, 22.501], [1.558, 6.462, 15.827], [1.611, 3.689, 18.932], [4.817, 10.305, 15.298], [6.725, 2.715, 19.073], [8.12, 6.698, 21.109], [9.791, 5.445, 19.285], [2.463, 0.048, 19.129], [1.124, 4.169, 20.919], [6.782, 7.827, 18.619], [9.193, 3.491, 12.986], [0.154, 6.558, 17.625], [8.008, 1.22, 18.274], [2.819, 1.064, 17.36], [2.872, 1.767, 22.927], [2.87, 4.208, 22.878], [9.305, 7.393, 16.478], [8.149, 4.359, 18.798], [9.866, 1.769, 22.927], [2.872, 7.019, 22.927], [9.792, 0.38, 19.332], [8.555, 0.858, 12.762], [2.586, 5.397, 14.421], [0.66, 10.052, 16.533], [6.37, 9.459, 22.875], [8.121, 1.45, 21.101], [4.621, 6.697, 21.108], [6.077, 9.495, 16.66], [9.868, 0.332, 21.4], [4.957, 3.628, 19.024], [6.369, 7.016, 22.926], [9.87, 7.018, 22.925], [4.626, 9.422, 20.914], [4.618, 4.17, 20.918], [2.87, 0.333, 21.399], [4.457, 7.294, 17.991], [6.223, 5.299, 19.212], [1.12, 1.445, 21.116], [5.248, 9.144, 18.524], [4.622, 8.166, 22.499], [9.962, 8.039, 19.071], [2.871, 9.46, 22.868], [8.12, 2.916, 22.496], [5.892, 6.141, 17.094], [4.118, 6.017, 15.761], [8.12, 4.174, 20.913], [6.375, 1.766, 22.924], [8.12, 8.167, 22.5], [9.869, 4.21, 22.871], [6.373, 0.33, 21.399], [2.997, 5.036, 19.242], [4.157, 4.534, 13.043], [3.079, 7.636, 16.555], [0.71, 9.609, 18.64], [1.159, 8.904, 14.12], [1.12, 2.918, 22.504], [5.43, 4.033, 17.048], [2.871, 5.58, 21.404], [9.865, 9.46, 22.872], [7.297, 1.998, 16.529], [0.722, 4.576, 17.421], [1.671, 7.834, 18.02], [8.84, 5.457, 14.697], [0.646, 0.917, 14.038], [10.279, 1.065, 12.289], [2.659, 4.085, 11.042], [2.742, 3.148, 14.508], [1.167, 2.148, 17.505], [2.037, 1.692, 14.521], [10.065, 3.138, 15.52], [10.459, 3.101, 16.98], [7.88, 8.752, 16.2], [8.301, 6.257, 15.847], [6.46, 0.116, 19.269], [8.282, 8.699, 19.144], [2.61, 6.927, 13.194], [3.692, 8.647, 14.793], [4.004, 0.454, 11.57], [3.788, 4.998, 11.501]]}, "structure_after_r2SCAN": {"cell_angstrom": [10.5, 10.5, 28.0], "elements": "O O O O O O O O O O Si O O Si O Si O Si Si Si O O Si O Si Si O O O O O O O O O Si Si Si Si O O O O Si Si Si Si O O O O O O Si O Si Si Si O Si Si O O O Si O O O O O O O O O Hf O O Hf O O O O Hf Hf O Hf Hf O O O O O O O Hf Hf Hf O O O Hf O O O O Hf O O O O O Hf Hf O O O O Hf O O O Hf Hf O O Hf Hf O O O Hf O Hf O O Hf Hf O Hf O Hf O O O O O O Ga O O O Be O Be Ga Be O Ga O O Ga Be", "tags": "111111010110011001101100110001111110100000001100101011010100010101000000212212122222111121121111122112211112221212222211212122112222211111212211111111111111111111", "positions_angstrom": [[3.212, 9.504, 12.301], [2.804, 0.74, 15.221], [8.318, 9.566, 9.98], [0.126, 10.432, 10.932], [10.104, 5.14, 10.96], [7.799, 5.376, 17.007], [4.453, 9.65, 6.834], [6.885, 7.241, 15.613], [8.537, 1.467, 6.386], [8.413, 7.055, 10.655], [2.594, 8.538, 13.383], [7.376, 3.233, 5.073], [0.946, 4.693, 7.075], [4.23, 3.06, 13.649], [5.586, 0.238, 10.692], [6.876, 3.673, 8.996], [5.668, 2.308, 6.598], [7.877, 10.132, 13.351], [1.985, 2.786, 10.503], [7.638, 4.477, 6.114], [7.606, 4.625, 10.08], [6.985, 2.116, 9.461], [7.037, 1.801, 5.858], [3.736, 7.984, 8.893], [0.24, 10.046, 14.837], [9.818, 10.072, 9.588], [4.227, 7.091, 6.487], [0.634, 2.072, 6.666], [2.06, 8.692, 6.968], [7.722, 8.83, 12.417], [9.042, 9.732, 14.628], [4.397, 6.126, 10.73], [0.647, 4.676, 13.484], [0.542, 2.695, 11.497], [8.397, 9.904, 17.458], [10.15, 5.696, 7.098], [7.567, 8.418, 10.843], [1.544, 3.213, 7.404], [5.978, 0.838, 9.245], [6.539, 0.26, 5.481], [0.088, 8.867, 8.8], [5.784, 6.479, 8.463], [7.687, 3.846, 7.612], [4.573, 2.698, 7.724], [5.851, 2.713, 16.111], [4.944, 7.168, 9.687], [0.469, 8.68, 7.218], [9.09, 5.178, 5.973], [6.041, 8.146, 10.414], [5.279, 3.87, 8.638], [6.479, 10.334, 14.13], [10.352, 9.984, 6.442], [2.665, 1.405, 10.8], [10.415, 4.104, 12.094], [9.738, 0.863, 8.573], [9.619, 4.216, 14.35], [5.798, 6.813, 6.856], [8.861, 5.663, 10.039], [4.536, 1.378, 8.68], [9.944, 0.983, 6.972], [3.575, 8.362, 7.304], [4.766, 1.562, 16.562], [6.461, 5.6, 6.027], [4.308, 1.57, 13.049], [6.073, 9.755, 6.697], [5.57, 3.117, 14.59], [9.519, 5.755, 8.592], [6.605, 8.215, 6.546], [3.15, 3.108, 7.063], [6.627, 10.364, 8.113], [1.504, 2.949, 8.992], [10.481, 7.232, 6.701], [4.561, 1.505, 20.989], [3.652, 9.682, 17.04], [1.059, 8.226, 22.379], [1.056, 9.48, 20.796], [9.265, 2.883, 18.123], [6.307, 5.642, 21.278], [3.276, 2.594, 18.604], [1.061, 6.755, 20.991], [6.307, 4.267, 22.749], [8.055, 9.482, 20.796], [9.808, 5.643, 21.279], [4.56, 2.974, 22.38], [1.522, 6.479, 15.75], [1.543, 3.733, 18.808], [4.745, 10.355, 15.143], [6.669, 2.768, 18.978], [8.058, 6.758, 20.989], [9.725, 5.511, 19.173], [2.416, 0.123, 19.032], [1.062, 4.229, 20.799], [6.736, 7.891, 18.5], [9.13, 3.552, 12.92], [0.098, 6.617, 17.502], [7.966, 1.275, 18.189], [2.788, 1.119, 17.251], [2.81, 1.827, 22.806], [2.808, 4.268, 22.757], [9.244, 7.481, 16.392], [8.1, 4.414, 18.678], [9.804, 1.828, 22.806], [2.81, 7.078, 22.807], [9.741, 0.42, 19.221], [8.499, 0.91, 12.655], [2.558, 5.413, 14.334], [0.608, 10.081, 16.434], [6.308, 9.518, 22.754], [8.059, 1.51, 20.98], [4.558, 6.757, 20.987], [6.011, 9.549, 16.529], [9.806, 0.392, 21.28], [4.911, 3.68, 18.907], [6.307, 7.076, 22.806], [9.808, 7.078, 22.805], [4.564, 9.481, 20.794], [4.556, 4.23, 20.798], [2.808, 0.392, 21.279], [4.425, 7.354, 17.87], [6.169, 5.356, 19.098], [1.057, 1.505, 20.996], [5.202, 9.208, 18.382], [4.56, 8.226, 22.378], [9.911, 8.099, 18.968], [2.809, 9.519, 22.748], [8.058, 2.976, 22.375], [5.854, 6.201, 16.972], [4.077, 6.056, 15.666], [8.058, 4.234, 20.793], [6.313, 1.825, 22.803], [8.057, 8.227, 22.38], [9.807, 4.27, 22.75], [6.311, 0.39, 21.278], [2.91, 5.095, 19.128], [4.139, 4.542, 12.971], [3.029, 7.678, 16.458], [0.676, 9.654, 18.528], [1.117, 8.942, 14.026], [1.058, 2.978, 22.383], [5.393, 4.076, 16.944], [2.809, 5.64, 21.283], [9.803, 9.519, 22.751], [7.27, 2.061, 16.457], [0.637, 4.615, 17.311], [1.62, 7.884, 17.921], [8.872, 5.551, 14.628], [0.59, 0.966, 13.964], [10.228, 1.096, 12.218], [2.567, 4.144, 11.06], [2.734, 3.165, 14.444], [1.132, 2.198, 17.356], [1.971, 1.734, 14.451], [9.954, 3.145, 15.443], [10.404, 3.142, 16.882], [7.809, 8.832, 16.067], [8.267, 6.336, 15.754], [6.406, 0.171, 19.157], [8.238, 8.766, 19.01], [2.548, 6.938, 13.112], [3.639, 8.664, 14.698], [4.006, 0.47, 11.531], [3.747, 5.022, 11.46]]}, "run_times": ["melt and quench of 2 cells with the learned potential PET-MAD, 64 runs (162 atoms): 2,162 to 5,181 s each on 4 vCPUs (AMD EPYC, Intel Xeon).", "r²SCAN relaxation, 127 runs (162 atoms): 99 to 544 s each on 16 vCPUs (AMD EPYC, Intel Xeon).", "HSE06 single point, 4 runs (162 atoms): 390 to 727 s each on 16 vCPUs (AMD EPYC, Intel Xeon)."]}